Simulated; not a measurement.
{"formula": "La2CoC4", "space_group": "Ibam", "property": "orbital make-up of the electronic states", "method": {"name": "r²SCAN, with Löwdin's projections of the states", "program": "our DFT code", "known_error": "In our tests on 61 crystals, our DFT code and VASP agreed within 0.05 eV on a centre and 1 point on a share nine times in ten, but another choice of orbitals often changes a share by 10 to 60% of itself, and typically moves a centre by 0.1 eV, or by 0.3 for an early metal's d and 0.7 for a metal's p."}, "notes": ["Our DFT code projects the states on free atoms' orbitals, made orthogonal by Löwdin's method, and our own script averages over energy, so counts and shares are approximate.", "A shell's centre is the mean energy of the middle 80% of its filled states, over all its element's atoms, and its marks are the means around their 10% and 90% points. Its count includes its share of the bonds, so a formally empty shell has one too.", "Energies are from the Fermi level, and states are counted down to −12 eV, or −17 for La 5d and C 2p. A shell may have gaps between its marks, so its centre is a mean and needn't be a level. Weight in a distant band can pull a mark far out, and the centre too.", "Densities of states are of both spins, and are converged to about 5%, except beside narrow peaks and in dips. Those at the Fermi level are averaged over about 0.1 eV, so beside a steep edge they take in its tail.", "The rest of the states lies in shells that aren't named, such as most elements' outer s, or in no orbital, as between the atoms. Most metals' empty p shells aren't projected on, so their neighbours' counts and shares take in part of that weight.", "The d shell of La is wide enough to take in part of the neighbours' states, so its weight in the filled states and at the Fermi level can be too high.", "The f shell of La is empty in the free atom, so its count is mixed in from other states, and its weight in the filled states and at the Fermi level depends much on the projection.", "The remaining notes are on the crystal's structure and ground state.", "r²SCAN puts the magnetic metals Cr, Fe and Co too low in energy beside many of their compounds, so one that has been made can seem unstable, most of all where that element is among its competing phases.", "r²SCAN can give a metal moments that are too large, or that the real one lacks, and can choose the wrong order."], "values": {"filled_shells": {"La 5d": {"electrons_per_atom": 1.8, "centre_eV": -3.31, "lower_mark_eV": -9.3, "upper_mark_eV": -0.5}, "La 4f": {"electrons_per_atom": 0.2, "centre_eV": -2.44, "lower_mark_eV": -6.0, "upper_mark_eV": -0.4}, "Co 3d": {"electrons_per_atom": 7.7, "centre_eV": -2.17, "lower_mark_eV": -5.2, "upper_mark_eV": -0.8}, "C 2p": {"electrons_per_atom": 3.1, "centre_eV": -4.6, "lower_mark_eV": -9.9, "upper_mark_eV": -1.4}}, "states_at_the_fermi_level_per_eV_per_atom": 0.25, "mean_states_per_eV_per_atom_in_ranges_from_the_fermi_level": {"−1.5 to 0 eV": 0.53, "−0.3 to 0 eV": 0.25, "0 to 0.3 eV": 0.29, "0 to 1.5 eV": 0.45}, "shares_at_the_fermi_level_percent": {"Co 3d": 33, "La 5d": 33, "C 2p": 22, "La 4f": 5, "the rest": 6}, "states_at_the_fermi_level_per_eV_per_atom_of_its_element": {"La 5d": 0.29, "La 4f": 0.046, "Co 3d": 0.58, "C 2p": 0.096}}, "structure": {"cell": {"a": 7.513, "b": 10.634, "c": 5.299}, "sites": [["La", "8j", 0.1724, 0.356, 0], ["Co", "4a", 0, 0, 0.25], ["C", "8j", 0.1612, 0.0775, 0], ["C", "8j", 0.1698, 0.6191, 0]], "relaxed_in": "r²SCAN", "starting_structure": "a calculated one from the Alexandria database"}, "ground_state": {"method": "r²SCAN", "program": "our DFT code", "energy_above_hull_meV_per_atom": 73, "magnetic_order": "ferromagnetic"}, "notes_on_the_results": {"notes": ["Within 1.5 eV of the Fermi level the density of states, per eV and atom and averaged over about 0.1 eV, is highest (0.88) at −1.35 eV. It stays above half of that from −2.53 to −0.88 eV, which reaches beyond those 1.5 eV. Within 1.5 eV of the Fermi level it is lowest (0.24) at −0.10 eV."]}, "run_times": {"this_property": ["Our DFT code, r²SCAN single point with density of states (14 atoms, 8×8×8 k-mesh, 15×15×15 k-mesh for the density of states, spin-polarised): 1.9 min on 16 vCPUs (AMD EPYC)."]}}